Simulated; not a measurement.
{"material": "amorphous Hf₀.₉Si₀.₁O₂ on GaN", "family": "amorphous insulators on GaN and silicon carbide", "design": {"channel": "GaN", "host": "Hf", "guest": "Si", "share": 0.1, "nitrogen": 0}, "what": "one cell of amorphous Hf₀.₉Si₀.₁O₂", "formula": "Hf30O66Si3", "method": "Quenched from the melt with the learned potential PET-MAD, which also gave the vibrations, and relaxed with its cell in r²SCAN (our DFT code). The gap with vibrations is from one snapshot, so its difference from the gap at rest is noisy. A gap is at Γ. It passes over one filled level for every 20 anions, and up to as many empty ones that are spread over fewer than ten atoms. The optical permittivity is from r²SCAN in VASP.", "check_against_measurements": {"summary": "Barriers for holes were compared with 18 photoemission values from three groups, mostly of simple oxides on GaN. A change of insulator within one group's values was 0.63 eV off, against 1.03 eV for predicting no change, but among the metal oxides alone it was hardly better than predicting no change. Barriers for electrons failed the same check (1.6 eV off, no better than no change), and oxynitrides, the interface's own dipole and the other properties are unchecked.", "properties": {"barrier for holes": {"bar": "missed, with an error in a change of 0.63 eV, where 0.5 was allowed and predicting no change gives 1.03", "least_change_taken_as_resolved": "0.65 eV"}}, "failed": {"barrier for electrons": "an error in a change of 1.63 eV, against a bar of 0.50 and 1.60 for predicting no change"}}, "known_limit": "Against 12 measured cases on GaN and SiC, ten of this method's conduction edges were within about 0.8 eV, as often high as low. MgO's was about 3 eV too low, and that of an oxide of Al and Ti 1.5 eV too high. So a change in the barrier for electrons between insulators was no better than predicting none.", "caveats": ["By our own rule, a cell is partly crystallised if its cations' strongest Bragg peak is over half a perfect crystal's. Glassy ones have 0.15 to 0.4 of it, and some lie between.", "The hybrid's gaps of these glasses can miss those of real films by about 2 eV either way. Silica's is 9.9 eV against a measured 8.9 (Afanas'ev and Stesmans, 2000), and MgO's barriers on GaN are 2.3 eV for holes and 0.1 for electrons, against a measured 1.2 and 2.8 (Supardan and colleagues, 2019)."], "quench_ps": 13.8, "partly_crystallised": false, "density_g_cm3": 8.204, "optical_permittivity_zz": 3.857, "gap_ev": {"r2scan": 4.918, "hse06": 6.011, "dielectric_dependent_pbe0": 6.853, "dielectric_dependent_pbe0_with_vibrations": 6.474}, "cations": {"Hf": {"anions_around": 6.233, "median_bond_angstrom": 2.09}, "Si": {"anions_around": 4.0, "median_bond_angstrom": 1.632}}, "largest_force_left_ev_angstrom": 0.034, "structure_from_learned_potential": {"lattice_angstrom": [[10.977, 0.0, 0.0], [0.0, 10.977, 0.0], [0.0, 0.0, 10.977]], "sites_fractional": [["Hf", 0.1891, 0.9568, 0.7292], ["Hf", 0.1772, 0.7934, 0.178], ["Hf", 0.1157, 0.2438, 0.6905], ["Hf", 0.3069, 0.5246, 0.0512], ["Hf", 0.1954, 0.5916, 0.398], ["O", 0.6656, 0.5731, 0.9309], ["O", 0.8857, 0.404, 0.8685], ["Hf", 0.8857, 0.6847, 0.2308], ["O", 0.8606, 0.5589, 0.6307], ["O", 0.7581, 0.3765, 0.4397], ["O", 0.3077, 0.7043, 0.3111], ["O", 0.9651, 0.1969, 0.7806], ["O", 0.92, 0.9544, 0.8604], ["Hf", 0.1094, 0.0821, 0.2697], ["O", 0.4961, 0.8849, 0.3399], ["O", 0.8574, 0.846, 0.3198], ["O", 0.4119, 0.6871, 0.7149], ["O", 0.8376, 0.6045, 0.4036], ["Si", 0.8945, 0.126, 0.496], ["O", 0.6342, 0.8169, 0.6237], ["O", 0.5354, 0.7803, 0.8883], ["O", 0.2737, 0.5424, 0.5602], ["Hf", 0.7883, 0.9925, 0.2288], ["O", 0.9997, 0.0452, 0.4305], ["Hf", 0.0851, 0.4615, 0.8579], ["O", 0.449, 0.0343, 0.6268], ["Hf", 0.2291, 0.6831, 0.6849], ["Hf", 0.7211, 0.6701, 0.5475], ["O", 0.4478, 0.543, 0.1846], ["O", 0.4471, 0.2019, 0.3409], ["O", 0.8785, 0.7057, 0.0508], ["O", 0.0591, 0.2555, 0.2744], ["O", 0.2036, 0.1015, 0.609], ["O", 0.8005, 0.1396, 0.381], ["O", 0.1918, 0.3059, 0.8475], ["Hf", 0.4388, 0.0284, 0.2461], ["Hf", 0.4772, 0.8674, 0.7119], ["O", 0.6001, 0.6237, 0.4083], ["O", 0.2899, 0.3035, 0.5759], ["O", 0.8152, 0.0601, 0.6007], ["Hf", 0.6371, 0.2275, 0.3857], ["O", 0.9491, 0.0469, 0.1677], ["O", 0.1645, 0.1175, 0.093], ["O", 0.3132, 0.9073, 0.1688], ["Hf", 0.0041, 0.8574, 0.4781], ["Hf", 0.3086, 0.1812, 0.9668], ["Hf", 0.571, 0.1605, 0.7311], ["O", 0.2253, 0.5664, 0.8295], ["Hf", 0.0531, 0.4202, 0.2163], ["O", 0.6567, 0.5777, 0.694], ["O", 0.526, 0.7879, 0.1152], ["Hf", 0.4122, 0.3761, 0.2565], ["O", 0.6236, 0.0825, 0.2564], ["O", 0.851, 0.8022, 0.569], ["O", 0.7949, 0.7603, 0.8347], ["O", 0.2972, 0.8491, 0.6259], ["O", 0.054, 0.4687, 0.4029], ["Hf", 0.7893, 0.9162, 0.7107], ["Hf", 0.6821, 0.7454, 0.0162], ["O", 0.1334, 0.7929, 0.8032], ["O", 0.3525, 0.9307, 0.8415], ["O", 0.6969, 0.6548, 0.1936], ["O", 0.5545, 0.2174, 0.5495], ["O", 0.4268, 0.4319, 0.4316], ["O", 0.427, 0.0538, 0.0551], ["Hf", 0.9245, 0.4336, 0.521], ["Si", 0.373, 0.4282, 0.5686], ["Hf", 0.8046, 0.5653, 0.8113], ["O", 0.1039, 0.8879, 0.3128], ["O", 0.2786, 0.0675, 0.358], ["O", 0.9611, 0.2493, 0.5433], ["O", 0.7398, 0.9078, 0.0832], ["O", 0.8761, 0.4828, 0.2096], ["O", 0.6037, 0.3569, 0.2549], ["O", 0.9814, 0.614, 0.8422], ["O", 0.2884, 0.7087, 0.0411], ["O", 0.1126, 0.7082, 0.5182], ["O", 0.6321, 0.9932, 0.775], ["Hf", 0.7108, 0.4988, 0.302], ["Hf", 0.0119, 0.066, 0.9866], ["Hf", 0.3999, 0.8653, 0.0029], ["Si", 0.8539, 0.2571, 0.8591], ["O", 0.0702, 0.6471, 0.2443], ["O", 0.4591, 0.4388, 0.684], ["O", 0.2374, 0.4635, 0.2552], ["O", 0.429, 0.4815, 0.939], ["O", 0.8802, 0.1945, 0.9903], ["O", 0.7202, 0.2441, 0.7992], ["Hf", 0.5109, 0.5673, 0.8078], ["Hf", 0.9776, 0.7853, 0.9103], ["O", 0.0726, 0.8721, 0.044], ["Hf", 0.4934, 0.7142, 0.2809], ["O", 0.4351, 0.1954, 0.8375], ["Hf", 0.3592, 0.1416, 0.5122], ["O", 0.0342, 0.9301, 0.6361], ["O", 0.1208, 0.4625, 0.0432], ["O", 0.3435, 0.3132, 0.0951], ["O", 0.1628, 0.0792, 0.8666], ["O", 0.0577, 0.418, 0.6695]]}, "structure_after_r2scan": {"lattice_angstrom": [[10.834, 0.167, -0.192], [0.167, 11.269, 0.18], [-0.192, 0.18, 10.776]], "sites_fractional": [["Hf", 0.1855, 0.9549, 0.718], ["Hf", 0.1812, 0.7885, 0.1838], ["Hf", 0.1136, 0.2313, 0.6975], ["Hf", 0.3014, 0.5315, 0.0433], ["Hf", 0.2059, 0.5761, 0.4035], ["O", 0.663, 0.5947, 0.9277], ["O", 0.8804, 0.4127, 0.8725], ["Hf", 0.8867, 0.6778, 0.2334], ["O", 0.8669, 0.5632, 0.6351], ["O", 0.7599, 0.3768, 0.4506], ["O", 0.3108, 0.6951, 0.3205], ["O", 0.9547, 0.2033, 0.796], ["O", 0.9178, 0.9583, 0.8556], ["Hf", 0.1142, 0.0731, 0.2569], ["O", 0.5049, 0.868, 0.3392], ["O", 0.8692, 0.8406, 0.3119], ["O", 0.4195, 0.6887, 0.7447], ["O", 0.8404, 0.5954, 0.4059], ["Si", 0.902, 0.1348, 0.4757], ["O", 0.6302, 0.8154, 0.618], ["O", 0.5485, 0.8332, 0.8938], ["O", 0.2639, 0.5352, 0.5887], ["Hf", 0.7959, 0.9941, 0.2306], ["O", 0.9975, 0.0407, 0.4154], ["Hf", 0.0828, 0.4588, 0.8571], ["O", 0.4429, 0.035, 0.6264], ["Hf", 0.2347, 0.6856, 0.6924], ["Hf", 0.7218, 0.6709, 0.5446], ["O", 0.4509, 0.5375, 0.1904], ["O", 0.4454, 0.2024, 0.3415], ["O", 0.8751, 0.7179, 0.0511], ["O", 0.0791, 0.2472, 0.2708], ["O", 0.1934, 0.0981, 0.596], ["O", 0.8184, 0.1698, 0.3495], ["O", 0.1935, 0.3044, 0.8564], ["Hf", 0.4424, 0.0185, 0.2568], ["Hf", 0.4849, 0.8722, 0.7137], ["O", 0.5999, 0.6091, 0.4113], ["O", 0.2823, 0.296, 0.5943], ["O", 0.8044, 0.0719, 0.567], ["Hf", 0.6418, 0.2206, 0.393], ["O", 0.9519, 0.0425, 0.1542], ["O", 0.163, 0.1146, 0.0755], ["O", 0.3135, 0.9044, 0.1749], ["Hf", 0.0075, 0.8533, 0.4698], ["Hf", 0.3082, 0.1872, 0.9695], ["Hf", 0.5727, 0.1639, 0.7331], ["O", 0.2272, 0.5617, 0.8433], ["Hf", 0.0563, 0.411, 0.2176], ["O", 0.6568, 0.5786, 0.6906], ["O", 0.5202, 0.773, 0.1097], ["Hf", 0.4091, 0.3733, 0.2561], ["O", 0.6271, 0.0696, 0.2856], ["O", 0.847, 0.8036, 0.5495], ["O", 0.8044, 0.7681, 0.8167], ["O", 0.2996, 0.8447, 0.6242], ["O", 0.0622, 0.4595, 0.4064], ["Hf", 0.8024, 0.9219, 0.6885], ["Hf", 0.6798, 0.7591, 0.0174], ["O", 0.1317, 0.7928, 0.7964], ["O", 0.3391, 0.9317, 0.839], ["O", 0.698, 0.6543, 0.1975], ["O", 0.5469, 0.221, 0.5525], ["O", 0.38, 0.4369, 0.4337], ["O", 0.4293, 0.0497, 0.0645], ["Hf", 0.9266, 0.4355, 0.525], ["Si", 0.3583, 0.4186, 0.5821], ["Hf", 0.8081, 0.5805, 0.8144], ["O", 0.1138, 0.8883, 0.3148], ["O", 0.2847, 0.061, 0.3575], ["O", 0.9712, 0.2446, 0.5408], ["O", 0.7274, 0.9164, 0.0914], ["O", 0.8776, 0.4798, 0.2102], ["O", 0.6022, 0.353, 0.2658], ["O", 0.9876, 0.6163, 0.8574], ["O", 0.2875, 0.7102, 0.0439], ["O", 0.1192, 0.7053, 0.5179], ["O", 0.649, 0.0028, 0.756], ["Hf", 0.7114, 0.4924, 0.3018], ["Hf", 0.0018, 0.0777, 0.9683], ["Hf", 0.3966, 0.8751, 0.0051], ["Si", 0.8427, 0.2725, 0.867], ["O", 0.073, 0.6492, 0.2518], ["O", 0.4661, 0.4231, 0.6849], ["O", 0.2356, 0.4693, 0.2428], ["O", 0.4389, 0.4808, 0.951], ["O", 0.8664, 0.2033, 0.9997], ["O", 0.7082, 0.2635, 0.8009], ["Hf", 0.515, 0.547, 0.8061], ["Hf", 0.9816, 0.7899, 0.9097], ["O", 0.079, 0.8709, 0.0416], ["Hf", 0.4933, 0.7038, 0.2794], ["O", 0.4346, 0.186, 0.8401], ["Hf", 0.3537, 0.1451, 0.5112], ["O", 0.0134, 0.9316, 0.6331], ["O", 0.1156, 0.4551, 0.0429], ["O", 0.344, 0.3104, 0.0956], ["O", 0.1521, 0.0871, 0.8386], ["O", 0.0515, 0.4066, 0.6761]]}, "run_times": ["r²SCAN and HSE06 on the channel's crystal in our DFT code (4 atoms): 11 s on 16 vCPUs (Intel Xeon).", "melt, quench and vibrations of the glass with PET-MAD, 6 runs (99 atoms): 1,576 to 2,757 s each on 4 vCPUs (AMD EPYC).", "r²SCAN relaxation of the glass in our DFT code, 6 runs (99 atoms): 158 to 299 s each on 16 vCPUs (AMD EPYC, Intel Xeon).", "levels of the glass in our DFT code, once with HSE06 and twice with dielectric-dependent PBE0, 6 runs (99 atoms): 419 to 753 s each on 16 vCPUs (AMD EPYC, Intel Xeon).", "melt and quench of the insulator on the channel with PET-MAD, 10 runs (285 atoms): 712 to 1,735 s each on 16 vCPUs (AMD EPYC, Intel Xeon).", "r²SCAN relaxation of the stack in our DFT code, 10 runs (375 atoms): 466 to 1,391 s each on 16 vCPUs (AMD EPYC, Intel Xeon)."]}